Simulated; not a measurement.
{"formula": "LiClF", "space_group": "P-1", "property": "orbital make-up of the electronic states", "method": {"name": "r²SCAN+rVV10, with Löwdin's projections of the states", "program": "our DFT code", "known_error": "In our tests on 61 crystals, our DFT code and VASP agreed within 0.05 eV on a centre and 1 point on a share nine times in ten, but another choice of orbitals often changes a share by 10 to 60% of itself, and typically moves a centre by 0.1 eV, or by 0.3 for an early metal's d and 0.7 for a metal's p."}, "notes": ["Our DFT code projects the states on free atoms' orbitals, made orthogonal by Löwdin's method, and our own script averages over energy, so counts and shares are approximate.", "A shell's centre is the mean energy of the middle 80% of its filled states, over all its element's atoms, and its marks are the means around their 10% and 90% points. Its count includes its share of the bonds, so a formally empty shell has one too.", "What a shell has below the lowest energy that is counted, as in the 2s bands of N, O and F, is left out, so its count can be short.", "Energies are from the valence-band top, and states are counted down to −12 eV. A shell may have gaps between its marks, so its centre is a mean and needn't be a level. Weight in a distant band can pull a mark far out, and the centre too.", "The shares of the highest filled and the lowest empty state are means over any states that are degenerate with them. Those within 0.3 eV can differ, since a flatter band nearby can outweigh that state.", "The rest of the states lies in shells that aren't named, such as most elements' outer s, or in no orbital, as between the atoms. Most metals' empty p shells aren't projected on, so their neighbours' counts and shares take in part of that weight.", "The remaining notes are on the crystal's structure and ground state.", "The gap of a halide in r²SCAN+rVV10 is typically 25 to 35% too narrow, by our tests."], "values": {"filled_shells": {"Cl 3p": {"electrons_per_atom": 4.9, "centre_eV": -2.1, "lower_mark_eV": -5.1, "upper_mark_eV": -0.1}, "F 2p": {"electrons_per_atom": 5.8, "centre_eV": -2.57, "lower_mark_eV": -3.6, "upper_mark_eV": -1.8}}, "shares_within_0.3_eV_of_the_valence_band_top_percent": {"Cl 3p": 97, "F 2p": 2, "the rest": 1}, "shares_within_0.3_eV_of_the_conduction_band_bottom_percent": {"Cl 3p": 85, "F 2p": 4, "the rest": 11}, "shares_of_the_highest_filled_state_percent": {"Cl 3p": 99, "F 2p": 1}, "shares_of_the_lowest_empty_state_percent": {"Cl 3p": 77, "F 2p": 3, "the rest": 21}}, "structure": {"cell": {"a": 3.647, "b": 3.75, "c": 7.187, "alpha": 93.53, "beta": 93.03, "gamma": 90.15}, "sites": [["Li", "2i", 0.2527, 0.2515, 0.0205], ["Cl", "2i", 0.0823, 0.5884, 0.3793], ["F", "2i", 0.2563, 0.7573, 0.0504]], "relaxed_in": "r²SCAN+rVV10", "starting_structure": "a calculated one from the Alexandria database"}, "ground_state": {"method": "r²SCAN+rVV10", "program": "our DFT code", "energy_above_hull_meV_per_atom": 108, "magnetic_order": "none"}, "run_times": {"this_property": ["Our DFT code, r²SCAN+rVV10 single point with density of states (6 atoms, 196 k-points, 1,800-point k-mesh for the density of states): 18 s on 16 vCPUs (Intel Xeon)."]}}